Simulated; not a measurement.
{"formula": "Ba2Mg3Ag2", "space_group": "C2/m", "property": "plasma frequency and Fermi velocity", "method": {"name": "r²SCAN", "program": "The DFT code and BoltzTraP2 26.3.1", "known_error": "In our tests on 28 metals, its plasma frequencies missed the measured ones by 13% in the median and were mostly too high, most of all in the magnets Fe and FeSn, at 1.7 and 2.6 times the measured."}, "notes": ["BoltzTraP2 interpolated the bands from 2017 irreducible k-points. The sums over the Fermi surface are at 300 K, without spin–orbit coupling. The plasma frequency is Drude's, unscreened. All electrons are taken to have one mean free path λ, which isn't calculated. Correlations that make electrons heavier are left out.", "These are the figures of the magnetic order that is given, and can change much with that order."], "caution": "The crystal's structure or ground state is in some doubt; see the notes after the results.", "structure": {"cell": {"a": 12.195, "b": 4.619, "c": 8.512, "beta": 118.73}, "sites": [["Ba", "4i", 0.3634, 0, 0.2296], ["Mg", "2a", 0, 0, 0], ["Mg", "4i", 0.1487, 0, 0.4284], ["Ag", "4i", 0.3663, 0, 0.7896]], "relaxed_in": "r²SCAN", "starting_structure": "a calculated one from the Alexandria database"}, "values": {"plasma_frequency_eV": 3.42, "rms_fermi_velocity_1e5_m_per_s": 4.53, "resistivity_times_mean_free_path_1e-16_ohm_m2": 21.7, "lowest_plasma_frequency_eV": 2.71, "highest_plasma_frequency_eV": 4.24, "resistivity_times_mean_free_path_along_best_axis_1e-16_ohm_m2": 15.6, "resistivity_times_mean_free_path_along_worst_axis_1e-16_ohm_m2": 29.5, "spin_polarisation_of_current_percent": -5}, "ground_state": {"method": "r²SCAN", "program": "dft", "energy_above_hull_meV_per_atom": 18, "magnetic_order": "ferromagnetic", "kind_of_order_is_decided_in_this_method": false}, "notes_on_the_results": {"notes": ["The plasma frequency is 4.24 eV along b, 3.13 at 3° from the normal to the ab plane and 2.71 at 3° from a, with a root mean square of 3.42.", "The resistivity times λ is 15.6 × 10⁻¹⁶ Ω m² along b, 24.8 at 11° from c and 29.5 at 11° from the normal to the bc plane, with a harmonic mean of 21.7.", "The mean plasma frequency is 2.36 eV for the majority spin and 2.48 eV for the minority spin, which add in squares. In these sums the two spins have 0.35 and 0.31 states per eV and atom, with root-mean-square velocities of 4.26 and 4.81 × 10⁵ m/s. With one relaxation time, the current's spin polarisation is 5%, in favour of the minority spin.", "The remaining notes are on the crystal's structure and ground state.", "The magnetic order is undecided, since the lowest states are too close to rank with confidence. DFT often gives a metal weak moments that the real one lacks, so this one's may not be real."]}, "run_times": {"this_property": ["r²SCAN single point with band energies, 9 runs (7 atoms, 450 k-points, spin-polarised): from 27 s (bands at 113 k-points) to 55 s (bands at 320 k-points) on 16 vCPUs (AMD EPYC), summing to 6.2 min.", "BoltzTraP2, band interpolation and Boltzmann transport, 4 runs (7 atoms, 9 bands): from 6 s (113 irreducible k-points) to 26 s (2,017 irreducible k-points) on 4 vCPUs (AMD EPYC), summing to 50 s.", "Together these used 1.7 vCPU-hours."]}}